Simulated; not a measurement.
{"formula": "FeRh2Se4", "space_group": "C2/m", "property": "refractive index and optical absorption", "method": {"name": "r²SCAN by independent particles, moved to HSE06's gap, without excitons, local fields, phonons or spin–orbit coupling", "program": "dft", "known_error": "We have no test on magnets, and in our tests on 54 other crystals with direct gaps over 1.2 eV, it missed the refractive index measured below the gap by 3% on average."}, "notes": ["HSE06 can open a false gap in a magnetic chalcogenide, pnictide or intermetallic compound of V, Cr, Fe, Co or Ni that is really a metal, or make a real gap far too wide: in one of our tests three times the measured one.", "The onsets share the error of HSE06's gap. In our tests on 44 magnetic insulators of 3d metals, HSE06 missed the measured gap, mostly an edge of absorption, by 0.7 eV on average, and was usually too wide.", "The remaining notes are on the crystal's structure and ground state.", "A non-collinear magnetic order, of which none was calculated, may be lower.", "r²SCAN's large moments can open a gap in a chalcogenide or pnictide of Fe, Co or Ni that is really a metal, as FeSe is, though a real gap may also be over twice as wide.", "r²SCAN can choose the wrong magnetic order, or give one to a crystal that really has none."], "caution": "Some of these results are doubtful; see the notes after them.", "values": {"refractive_index_at_long_wavelengths": 4.73, "electronic_permittivity": 22.4, "refractive_index_at_589_nm": 4.16, "refractive_index_at_589_nm_by_polarisation": {"at 45° from a": 3.76, "along b": 4.02, "at 14° from c": 4.68}, "birefringence_at_long_wavelengths": 0.375, "birefringence_at_589_nm": 0.917, "abbe_number": null, "onset_of_direct_absorption_at_1_per_μm_eV": 1.06, "onset_above_band_gap_eV": 0.44, "onset_of_direct_absorption_at_10_per_μm_eV": 1.12, "direct_absorption_at_589_nm_per_μm": 59, "efficiency_of_an_ideal_solar_cell_0.5_μm_thick_by_direct_absorption_percent": 14.1}, "structure": {"cell": {"a": 12.927, "b": 3.718, "c": 6.472, "beta": 120.74}, "sites": [["Fe", "2a", 0, 0, 0], ["Rh", "4i", 0.2559, 0, 0.2649], ["Se", "4i", 0.1329, 0, 0.4599], ["Se", "4i", 0.3676, 0, 0.0354]], "relaxed_in": "r²SCAN", "starting_structure": "a calculated one from the Materials Project"}, "ground_state": {"method": "r²SCAN", "program": "dft", "energy_above_hull_meV_per_atom": 41, "magnetic_order": "antiferromagnetic"}, "notes_on_the_results": {"notes": ["Every transition is moved up by 0.76 eV, which makes the least direct gap 1.06 eV, as in HSE06. The band gap in HSE06 is 0.62 eV, and without phonons nothing is absorbed between the two.", "The transition across r²SCAN's least direct gap is weak: its Kane energy 2|p|²/m is 0.20 eV, as a mean over polarisations. The first transition at that point whose mean Kane energy is 1 eV or more lies 1.44 eV higher. But absorption is strong just above that gap, so the transition across the least direct gap doesn't describe the edge.", "The polarisations' onsets lie close together: their spread, from where one reaches 1 per μm to where all do, is 0.02 eV.", "Up to 8 eV, the mean ε₂, smoothed, has a peak of 27 at 1.8 eV.", "Light of 589 nm lies above the direct gap, so the index there is the real part of a complex one, which we haven't tested and which can change fast with the wavelength. The mean index doesn't rise from 656 nm to 486, where it is 4.92 and 3.99, so it has no Abbe number.", "Sunlight (AM1.5G) offers 61.7 mA/cm² above the band gap of 0.62 eV, of which a film 500 nm thick on a mirror, with no reflection at its front, absorbs 45.3 by direct transitions. With only the radiative loss of a perfect absorber with that gap, a film's efficiency would be 14.1%. With so indirect a gap a real film also absorbs with a phonon's help, as silicon does, and could be far more efficient. That is as uncertain as the absorption near the edge.", "The shift exceeds the gap that it corrects, so the strength of the absorption near the edge is uncertain. Where that absorption is strong, the index is uncertain too, even at long wavelengths. In a magnet one shift for all transitions is crude, and those within an ion's own shell, which colour many such crystals, are missing."]}, "run_times": {"this_property": ["HSE06 single point with band energies (14 atoms, 30 k-points, bands at 9 k-points, spin-polarised): 11 min on 16 vCPUs (Intel Xeon).", "PBEsol+U single point, 2 runs (14 atoms, 12 k-points, spin-polarised): 21 to 26 s each on 4 vCPUs (Intel Xeon).", "PBEsol+U search for the lowest filling of the orbitals (14 atoms, 12 k-points, spin-polarised, light settings): 2.9 min on 4 vCPUs (Intel Xeon).", "HSE06 single point with band energies, with its SCF unconverged, 2 runs (14 atoms, 30 k-points, bands at 9 k-points, spin-polarised): 1.9 to 3.8 min each on 16 vCPUs (AMD EPYC).", "r²SCAN single point with independent-particle optics, 2 runs (14 atoms, 150 k-points, spin-polarised): 23 s (1 k-point for the optics, 48 empty bands) and 10 min (83 empty bands) on 16 vCPUs (AMD EPYC).", "Together these used 7.5 vCPU-hours."]}}